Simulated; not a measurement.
{"formula": "K2LiPdF6", "space_group": "I4/mmm", "property": "magnetic ground state among collinear orders", "method": {"name": "r²SCAN", "program": "dft", "known_error": "On insulators without a U in our tests, it told rightly whether a magnet has a net moment or is an antiferromagnet in 124 of 135, missed measured ordered moments by 0.4 μB on average, and gave an order to 9 of 22 that really have none. Its competing phases and elements may have used any of our builds. Put on one zero, their energies agreed within 0.13 meV per atom in nine of ten, but about one magnetic run in fifty ended in another state."}, "notes": ["The moments are spins alone, and a site's is that within a sphere whose radius is about 0.4 of its atom's shortest bond.", "A label such as F1 counts that element's sites, in the structure's order."], "caution": "Some of these results are doubtful; see the notes after them.", "values": {"magnetic_order": "antiferromagnetic", "kind_of_order_is_decided_in_this_method": true, "net_moment_μB_per_formula_unit": 0.0, "site_moments_μB": {"Pd": [0.6, -0.6], "F1": [0.12, -0.12]}, "list_of_orders": [{"order": "the ground state's order (spins opposed in none of the Pd–Pd pairs at 5.67 Å and all at 5.76 Å)", "energy_meV_per_magnetic_atom": -1.1}, {"order": "spins opposed in all of the Pd–Pd pairs at 5.67 Å and half at 5.76 Å", "energy_meV_per_magnetic_atom": -0.6}, {"order": "spins opposed in half of the Pd–Pd pairs at 5.67 Å and half at 5.76 Å", "energy_meV_per_magnetic_atom": -0.6}, {"order": "parallel spins", "energy_meV_per_magnetic_atom": 0}]}, "structure": {"cell": {"a": 5.669, "c": 8.27}, "sites": [["K", "4d", 0, 0.5, 0.25], ["Li", "2a", 0, 0, 0], ["Pd", "2b", 0, 0, 0.5], ["F", "4e", 0, 0, 0.2376], ["F", "8h", 0.2555, 0.2555, 0]], "relaxed_in": "r²SCAN", "starting_structure": "a calculated one from the Materials Project"}, "ground_state": {"method": "r²SCAN", "program": "dft", "energy_above_hull_meV_per_atom": 4}, "notes_on_the_results": {"notes": ["By their coarse meshes of k-points, the list's energies can be several meV off.", "Learned potentials relaxed some other structures of this formula and put them higher, and DFT didn't calculate them, so one may still be lower.", "Spins are parallel out to 5.67 Å, and opposed in all of the Pd–Pd pairs at 5.76 Å and in none at 8.02 Å. The spins form alternating (001) layers, 4.1 Å apart.", "This is the lowest state found from five collinear starts. The list's distances and energies, per Pd, are from rougher runs with fewer k-points, on the structure relaxed from parallel spins. With the full k-points, and relaxed only where that promised a gain, this state lies 1.1 meV per Pd below parallel spins. Relaxing this order promised next to no gain, so its structure is the one to which the parallel start relaxed. The list leaves out the state without moments, which lies at +373.", "Without a U, the gap in r²SCAN of a compound with moments on an open d shell can be several times too narrow."]}}